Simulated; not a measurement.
{"material": "amorphous SiO₂/largely crystalline HfO₂ with an oxide layer of 75% Po and 25% Ta", "family": "dipole layers between amorphous silica and largely crystalline hafnia", "design": {"dopant": "Po", "codopant": "Ta", "share": 25}, "added_cations_1e14_per_cm2": {"Po": 5.44, "Ta": 1.81}, "method": "Learned potentials made this structure. NEP89 quenched the two films, and PET-MAD relaxed them, and then, with every mass set to 25 u, melted the middle of the stack at 5000 K, held it at 3200 K for 4.5 ps, cooled it to 1400 K in 9 ps and then to 100 K, and relaxed it. r²SCAN at 500 eV (PAW, Γ point, dipole correction) then relaxed it for up to 12 steps, towards 0.12 eV/Å. Atoms tagged 0 stayed where the potentials put them, and those tagged 2 moved as one body. The undoped stacks' and crystalline oxides' values were calculated beforehand in the DFT code, with the same PAW files. A threshold shift is the vacuum step of a blank, which is the same stack with a layer of HfO₂, less this stack's.", "check_against_measurements": "This method missed its check: for six elements, differences between mean shifts were 0.32 V off, where 0.25 was allowed and predicting no change gives 0.44. That supports a large change's direction, and not its size. The other quantities are unchecked. No measured shift was compared for Po.", "limits": "There is no silicon channel, gate metal or fixed charge, and the layer was put at the interface by hand. The potentials have no explicit long-range electrostatics. PET-MAD's energies favour large dipoles more than r²SCAN's do, so it probably exaggerates differences between layers. The slab's free faces can set its gap. The melt's height is fixed by an assumed volume for each oxide, which the added thickness mostly repeats.", "note": "This is one small glass. Its step scatters from glass to glass by 0.6 to 1.2 V, depending on the layer, so only the mean of many is a prediction. A state's shares are as the DFT code divides it among the atoms, and another division would give other shares.", "zero_of_the_shifts": "The blank only adds HfO₂ to HfO₂, which should shift nothing, yet its vacuum step lies 0.26 ± 0.05 V from that of the stack with no layer, for an unknown cause. So the zero of these shifts is unsure by about that much, and those from the blank were mostly more negative than the measured ones.", "threshold_shift_of_all_cells_V": {"mean": -0.857, "standard_error": 0.063, "cells": 126, "mean_from_the_stack_with_no_layer": -0.587}, "r2SCAN": {"vacuum_step_hafnia_less_silica_eV": -0.944, "slab_gap_eV": 3.159, "highest_filled_state_shares": {"O": 0.95, "Si": 0.0, "Hf": 0.05, "Po": 0.0, "Ta": 0.0}, "lowest_empty_state_shares": {"O": 0.46, "Si": 0.02, "Hf": 0.01, "Po": 0.45, "Ta": 0.06}, "threshold_shift_V": -0.736, "largest_force_left_eV_per_angstrom": 0.114, "dopants": {"Po": {"effective_coordination_number": 3.68, "oxygen_bond_angstrom": 2.077, "share_of_its_oxygens_on_Si": 0.3, "share_of_its_oxygens_on_Hf": 0.4}, "Ta": {"effective_coordination_number": 4.48, "oxygen_bond_angstrom": 1.912, "share_of_its_oxygens_on_Si": 0.0, "share_of_its_oxygens_on_Hf": 0.56}}, "Si_O_Si_bridges": 45, "oxygens_on_one_Si": 6, "O_O_bonds": 0}, "structure_from_the_learned_potentials": {"cell_angstrom": [10.5, 10.5, 30.0], "elements": "O O Si O O Si O Si Si O O O Si O O O O O O O O O O Si O O O O O Si Si O Si Si O O O O Si O O O O Si Si O Si Si Si O O Si Si O Si O O O Si O O O Si O Si O O Si O O O Si O O Hf O O O Hf O Hf O O O O O O Hf O O Hf O O O O O Hf O Hf O Hf O Hf O Hf Hf O Hf Hf Hf O Hf O O Hf O O Hf O Hf O Hf O O O O O O O O Hf Hf O Hf O O O O Hf O Hf O O O O Po Po O O Ta O O O O Ta O O O O O O O O O Po Po Po Po O", "tags": "1011100100000111101111000110011001011110001000101000001011010010000110101212212112111221121111211222112222122221212121221122122111121112222112121111111111111111111111111", "positions_angstrom": [[8.1, 4.03, 11.575], [4.267, 9.809, 8.873], [3.5, 1.109, 11.738], [1.206, 3.513, 14.295], [2.75, 0.955, 10.302], [1.011, 0.326, 6.826], [6.202, 9.382, 6.952], [8.165, 7.78, 13.132], [4.406, 6.244, 7.294], [1.91, 1.123, 5.724], [3.037, 5.492, 7.685], [6.726, 3.792, 5.265], [10.164, 8.204, 6.713], [1.118, 6.405, 10.051], [9.777, 7.726, 13.107], [7.659, 8.65, 14.378], [7.66, 1.506, 11.573], [7.624, 4.59, 7.683], [2.418, 8.857, 10.456], [6.97, 6.209, 10.542], [1.717, 8.489, 13.066], [5.041, 1.528, 11.643], [8.337, 10.475, 7.943], [10.288, 6.881, 9.254], [7.386, 8.302, 8.992], [1.753, 3.913, 9.366], [7.525, 8.464, 11.767], [5.408, 3.419, 7.546], [9.9, 5.67, 8.248], [2.92, 8.656, 12.016], [7.108, 5.299, 11.89], [10.489, 1.35, 7.531], [3.357, 1.663, 6.251], [1.843, 5.044, 10.492], [8.288, 2.269, 6.611], [1.196, 4.377, 11.834], [3.411, 5.333, 10.784], [3.347, 6.06, 19.028], [7.727, 7.621, 10.385], [9.252, 4.658, 5.761], [2.946, 2.609, 7.532], [0.332, 9.541, 6.1], [3.578, 10.097, 12.376], [2.288, 4.052, 7.86], [7.985, 3.82, 6.293], [8.599, 2.178, 9.247], [7.727, 2.756, 10.547], [4.647, 9.438, 7.332], [2.765, 10.09, 9.418], [0.233, 6.815, 6.078], [1.908, 10.267, 8.05], [6.268, 4.406, 8.536], [8.918, 1.454, 7.849], [4.84, 5.424, 5.929], [2.144, 3.707, 12.99], [10.433, 8.205, 8.327], [3.92, 7.37, 12.274], [6.431, 3.514, 9.867], [7.622, 9.087, 7.606], [9.282, 7.225, 10.425], [4.16, 0.255, 6.479], [5.475, 5.844, 8.503], [0.527, 8.079, 14.062], [4.175, 7.852, 7.085], [10.364, 5.351, 6.716], [8.543, 8.26, 6.553], [1.026, 4.237, 6.859], [4.089, 5.732, 12.206], [4.254, 0.08, 15.015], [4.233, 2.712, 5.335], [8.434, 7.464, 17.199], [5.255, 3.833, 5.95], [8.149, 4.174, 20.757], [6.697, 0.77, 24.675], [6.986, 2.496, 20.612], [6.7, 4.27, 24.685], [1.446, 0.768, 24.676], [6.385, 2.288, 16.75], [2.741, 9.511, 24.306], [5.919, 2.535, 14.075], [7.122, 6.051, 20.645], [9.467, 2.518, 22.916], [5.615, 0.772, 21.124], [0.684, 7.657, 17.714], [8.999, 3.119, 15.138], [9.138, 7.77, 24.728], [6.745, 6.017, 22.723], [4.31, 4.167, 19.322], [5.626, 4.387, 20.998], [6.742, 9.52, 22.718], [1.835, 6.006, 20.615], [0.333, 0.789, 21.101], [4.106, 8.108, 17.127], [5.61, 7.676, 20.977], [6.746, 2.527, 22.721], [0.352, 9.669, 19.139], [9.607, 4.148, 19.317], [1.494, 6.014, 22.723], [2.744, 2.514, 24.309], [6.698, 7.771, 24.676], [7.004, 9.535, 20.576], [8.36, 9.585, 18.945], [7.993, 9.517, 24.302], [4.214, 9.513, 22.916], [0.08, 0.768, 23.202], [7.994, 2.516, 24.306], [9.473, 0.948, 17.186], [7.994, 6.017, 24.308], [2.742, 6.012, 24.311], [0.079, 7.767, 23.202], [3.887, 7.764, 24.733], [4.3, 0.825, 19.509], [3.892, 4.263, 24.735], [0.097, 9.357, 15.0], [5.328, 7.765, 23.205], [0.352, 7.671, 20.89], [4.216, 6.015, 22.922], [9.6, 0.77, 19.373], [1.445, 7.764, 24.678], [0.082, 4.268, 23.206], [0.318, 4.287, 21.078], [1.712, 9.534, 20.596], [9.138, 0.765, 24.727], [9.465, 9.518, 22.91], [3.074, 9.615, 18.994], [3.886, 0.759, 24.729], [1.496, 2.524, 22.722], [6.053, 6.079, 18.814], [2.899, 4.306, 20.886], [2.845, 0.748, 20.934], [4.335, 7.919, 19.264], [5.333, 4.267, 23.21], [0.215, 4.744, 16.534], [1.705, 2.545, 20.639], [8.301, 2.4, 18.849], [4.218, 2.517, 22.922], [1.492, 9.515, 22.719], [9.142, 4.265, 24.729], [5.328, 0.765, 23.203], [8.14, 7.85, 20.77], [9.58, 7.954, 19.152], [1.449, 4.267, 24.684], [0.873, 5.332, 18.906], [9.466, 6.017, 22.919], [4.228, 4.023, 17.236], [3.152, 9.786, 16.498], [1.717, 6.093, 17.122], [2.702, 2.242, 12.602], [2.897, 7.822, 20.753], [8.234, 2.345, 16.69], [5.591, 9.596, 19.159], [6.541, 5.763, 15.781], [8.752, 6.031, 19.259], [0.936, 6.752, 14.912], [7.349, 5.932, 17.319], [3.259, 4.858, 13.325], [8.357, 4.282, 17.388], [7.807, 6.182, 13.068], [5.582, 2.494, 19.231], [8.132, 0.784, 20.824], [7.865, 0.783, 15.216], [4.072, 0.925, 17.406], [0.333, 2.474, 19.145], [5.57, 5.125, 12.339], [10.104, 4.759, 14.621], [4.554, 2.476, 15.923], [8.732, 9.586, 15.974], [6.386, 0.88, 13.128], [3.107, 2.533, 19.203]]}, "structure_after_r2SCAN": {"cell_angstrom": [10.5, 10.5, 30.0], "elements": "O O Si O O Si O Si Si O O O Si O O O O O O O O O O Si O O O O O Si Si O Si Si O O O O Si O O O O Si Si O Si Si Si O O Si Si O Si O O O Si O O O Si O Si O O Si O O O Si O O Hf O O O Hf O Hf O O O O O O Hf O O Hf O O O O O Hf O Hf O Hf O Hf O Hf Hf O Hf Hf Hf O Hf O O Hf O O Hf O Hf O Hf O O O O O O O O Hf Hf O Hf O O O O Hf O Hf O O O O Po Po O O Ta O O O O Ta O O O O O O O O O Po Po Po Po O", "tags": "1011100100000111101111000110011001011110001000101000001011010010000110101212212112111221121111211222112222122221212121221122122111121112222112121111111111111111111111111", "positions_angstrom": [[8.111, 4.099, 11.551], [4.267, 9.809, 8.873], [3.503, 1.112, 11.77], [1.183, 3.562, 14.294], [2.772, 0.955, 10.32], [1.011, 0.326, 6.826], [6.202, 9.382, 6.952], [8.11, 7.848, 13.131], [4.406, 6.244, 7.294], [1.91, 1.123, 5.724], [3.037, 5.492, 7.685], [6.726, 3.792, 5.265], [10.164, 8.204, 6.713], [1.121, 6.41, 10.047], [9.721, 7.78, 13.109], [7.633, 8.754, 14.358], [7.671, 1.584, 11.61], [7.624, 4.59, 7.683], [2.423, 8.868, 10.445], [6.942, 6.246, 10.548], [1.651, 8.55, 13.016], [5.028, 1.551, 11.726], [8.337, 10.475, 7.943], [10.288, 6.881, 9.254], [7.386, 8.302, 8.992], [1.76, 3.912, 9.367], [7.506, 8.511, 11.745], [5.408, 3.419, 7.546], [9.9, 5.67, 8.248], [2.888, 8.673, 12.01], [7.094, 5.339, 11.892], [10.489, 1.35, 7.531], [3.357, 1.663, 6.251], [1.842, 5.048, 10.487], [8.288, 2.269, 6.611], [1.192, 4.386, 11.83], [3.404, 5.34, 10.792], [3.325, 6.237, 18.87], [7.725, 7.638, 10.388], [9.252, 4.658, 5.761], [2.946, 2.609, 7.532], [0.332, 9.541, 6.1], [3.538, 10.102, 12.426], [2.288, 4.052, 7.86], [7.985, 3.82, 6.293], [8.599, 2.178, 9.247], [7.744, 2.785, 10.553], [4.647, 9.438, 7.332], [2.77, 10.105, 9.418], [0.233, 6.815, 6.078], [1.908, 10.267, 8.05], [6.268, 4.406, 8.536], [8.918, 1.454, 7.849], [4.84, 5.424, 5.929], [2.126, 3.706, 12.99], [10.433, 8.205, 8.327], [3.863, 7.374, 12.306], [6.435, 3.524, 9.868], [7.622, 9.087, 7.606], [9.274, 7.213, 10.423], [4.16, 0.255, 6.479], [5.475, 5.844, 8.503], [0.479, 8.164, 14.036], [4.175, 7.852, 7.085], [10.364, 5.351, 6.716], [8.543, 8.26, 6.553], [1.026, 4.237, 6.859], [4.071, 5.74, 12.216], [4.847, 0.167, 14.908], [4.233, 2.712, 5.335], [8.44, 7.659, 17.065], [5.255, 3.833, 5.95], [8.128, 4.344, 20.649], [6.675, 0.943, 24.549], [6.953, 2.66, 20.492], [6.678, 4.442, 24.558], [1.424, 0.941, 24.549], [6.398, 2.249, 16.721], [2.72, 9.683, 24.18], [5.973, 2.74, 14.051], [7.126, 6.224, 20.538], [9.445, 2.69, 22.79], [5.586, 0.944, 20.978], [0.664, 7.766, 17.63], [8.943, 3.283, 15.008], [9.117, 7.942, 24.601], [6.723, 6.189, 22.597], [4.305, 4.331, 19.208], [5.612, 4.57, 20.849], [6.72, 9.692, 22.592], [1.835, 6.175, 20.517], [0.331, 0.963, 20.966], [4.382, 8.272, 17.0], [5.609, 7.859, 20.854], [6.724, 2.699, 22.595], [0.338, 9.831, 19.022], [9.587, 4.314, 19.223], [1.472, 6.187, 22.597], [2.722, 2.686, 24.183], [6.676, 7.944, 24.55], [6.992, 9.723, 20.461], [8.347, 9.761, 18.813], [7.972, 9.689, 24.175], [4.192, 9.685, 22.79], [0.058, 0.94, 23.075], [7.972, 2.688, 24.179], [9.475, 1.109, 17.076], [7.972, 6.189, 24.182], [2.721, 6.184, 24.184], [0.057, 7.939, 23.076], [3.865, 7.936, 24.607], [4.263, 0.972, 19.344], [3.87, 4.435, 24.609], [0.068, 9.446, 14.962], [5.306, 7.937, 23.079], [0.35, 7.821, 20.747], [4.194, 6.187, 22.796], [9.6, 0.941, 19.271], [1.424, 7.936, 24.552], [0.061, 4.44, 23.08], [0.295, 4.452, 20.954], [1.72, 9.68, 20.464], [9.117, 0.937, 24.6], [9.444, 9.691, 22.784], [3.085, 9.718, 18.883], [3.865, 0.931, 24.602], [1.474, 2.696, 22.596], [6.052, 6.304, 18.71], [2.894, 4.47, 20.76], [2.833, 0.92, 20.77], [4.356, 8.076, 19.174], [5.311, 4.439, 23.083], [0.164, 4.87, 16.461], [1.695, 2.714, 20.506], [8.287, 2.576, 18.733], [4.197, 2.689, 22.796], [1.47, 9.687, 22.593], [9.12, 4.438, 24.603], [5.306, 0.937, 23.077], [8.139, 8.027, 20.651], [9.568, 8.127, 19.05], [1.428, 4.439, 24.557], [0.891, 5.433, 18.805], [9.445, 6.189, 22.793], [4.401, 4.247, 17.095], [3.526, 9.846, 16.16], [1.677, 6.2, 17.06], [2.665, 2.227, 12.635], [2.905, 7.96, 20.669], [8.235, 2.488, 16.586], [5.595, 9.781, 19.034], [6.487, 6.044, 15.679], [8.746, 6.195, 19.117], [0.911, 6.842, 14.867], [7.322, 6.134, 17.201], [3.257, 4.84, 13.33], [8.246, 4.44, 17.245], [7.764, 6.246, 13.07], [5.554, 2.654, 19.102], [8.122, 0.964, 20.71], [7.936, 0.935, 15.071], [3.96, 1.059, 17.203], [0.309, 2.648, 19.026], [5.556, 5.154, 12.333], [10.124, 4.843, 14.547], [4.648, 2.682, 15.849], [8.725, 9.723, 15.916], [6.423, 1.0, 13.22], [3.079, 2.719, 19.023]]}, "run_times": ["melt and quench of 2 cells with the learned potential PET-MAD, 64 runs (169 atoms): 2,143 to 4,948 s each on 4 vCPUs (AMD EPYC, Intel Xeon).", "r²SCAN relaxation, 128 runs (169 atoms): 543 to 2,041 s each on 16 vCPUs (AMD EPYC, Intel Xeon).", "HSE06 single point, 4 runs (169 atoms): 779 to 1,603 s each on 16 vCPUs (AMD EPYC)."]}